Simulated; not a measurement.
{"formula": "Cs4CaNp3O12", "space_group": "Im-3m", "property": "relaxed structure and formation energy", "method": {"name": "r²SCAN", "program": "dft", "known_error": "On compounds of Pa to Cm in our tests, with or without rVV10, it missed over 50 measured formation enthalpies by 0.07 to 0.08 eV per atom and 147 volumes by 2.2% on average."}, "notes": ["A learned potential took the relaxation's first steps, and DFT finished it. No distortion of lower symmetry was looked for, except any that an order of spins or orbitals brings, so the crystal may be unstable against one.", "The values with spin–orbit coupling rest on a further run, with no atom moved and the spins started along c. All the others leave it out. With Pa to Cm we haven't tested the coupling's effect on the formation energy against measurement, and it can differ much between functionals and between programs.", "The hull is built from a list of measured and predicted phases of these elements, in the same method. Most of those were relaxed by a learned potential and then loosely by DFT, which in a few left the potential's cell as it was.", "In our tests the cohesive energies of Th to Cm missed by up to 1 eV per atom.", "A label such as O1 counts that element's sites, in the structure's order.", "The formation energy is relative to bcc Cs, fcc Ca, α-Np and O₂ molecules.", "Our list of phases has no other structure of this formula, so none was compared.", "A partly filled 5f shell has several states in r²SCAN, and a calculation can end in one that is up to 0.1 eV per atom above the lowest, with another gap and another ranking of the magnetic orders.", "The moments on neptunium are the spins alone, without the orbital moment, which opposes the spin and is usually as large or larger. The real moments on neptunium, and their order, may be quite different, or they may vanish.", "Neptunium has no stable isotope, so this crystal is radioactive.", "With spin–orbit coupling a gap in r²SCAN is usually too narrow, so it needn't be nearer the real one than the gap without.", "r²SCAN can choose the wrong magnetic order, or give one to a crystal that really has none."], "caution": "Some of these results are doubtful; see the notes after them.", "values": {"formation_energy_eV_per_atom": -2.836, "energy_above_hull_meV_per_atom": 30, "cohesive_energy_eV_per_atom": 5.44, "band_gap_eV": 1.71, "density_g_per_cm3": 7.25, "volume_Å3_per_atom": 16.89, "magnetic_order": "antiferromagnetic", "kind_of_order_is_decided_in_this_method": true, "net_moment_μB_per_formula_unit": 0.0, "formation_energy_with_spin_orbit_eV_per_atom": -2.869, "band_gap_with_spin_orbit_eV": 1.17, "dimensions_of_bonding": 3, "is_polar": false, "nearest_neighbours_Å": {"Np–O": 1.93, "Ca–O": 2.46, "Cs–O": 3.1}, "neighbours": {"Cs": "12 O (6 at 3.10 and 6 at 3.11 Å) [CsO₁₂ cuboctahedron]", "Ca": "6 O at 2.46 Å [CaO₆ octahedron]", "Np": "6 O (2 at 1.93 and 4 at 2.19 Å, the nearest two 180° apart) [NpO₆ octahedron, uneven bonds]", "O1": "2 Np at 2.19 Å (180° apart) and 4 Cs at 3.10 Å", "O2": "1 Np at 1.93 Å, 1 Ca at 2.46 Å and 4 Cs at 3.11 Å"}, "shortest_distances_of_other_pairs_Å": {"Cs–Ca": 3.8, "Cs–Np": 3.8}, "lowest_mixture_of_other_formulas": [{"formula": "Cs2NpO4", "space_group": "I4/mmm", "share_of_atoms": 0.7, "formation_energy_eV_per_atom": -2.701, "structure_is_from": "the Materials Project"}, {"formula": "CaNpO4", "space_group": "P2_1/c", "share_of_atoms": 0.3, "formation_energy_eV_per_atom": -3.252, "structure_is_from": "Alexandria"}], "energy_above_that_mixture_meV_per_atom": 30}, "structure": {"cell": {"a": 8.775}, "sites": [["Cs", "8c", 0.25, 0.25, 0.25], ["Ca", "2a", 0, 0, 0], ["Np", "6b", 0, 0.5, 0.5], ["O", "12d", 0.25, 0, 0.5], ["O", "12e", 0.2805, 0, 0]], "relaxed_in": "r²SCAN", "before_relaxation": {"source": "a calculated one from the Alexandria database", "space_group": "Im-3m", "cell": {"a": 8.851}, "sites": [["Cs", "8c", 0.25, 0.25, 0.25], ["Ca", "2a", 0, 0, 0], ["Np", "6b", 0, 0.5, 0.5], ["O", "12d", 0.25, 0, 0.5], ["O", "12e", 0.28, 0, 0]]}}, "notes_on_the_results": {"notes": ["Through its 6 O, Ca shares corners with 6 Np. Through its 6 O, Np shares corners with 2 Ca and 4 Np (Np–O–Np 180°). That count leaves out Cs.", "Whether the band gap is direct is left open, since the calculated cell, of 40 atoms, is nearly 8 copies of a smaller one, whose bands it folds together. r²SCAN puts the filled 5f levels of neptunium too high and the empty ones too low, so the real gap may be much wider than r²SCAN's, as it was by 1.5 to 2 eV in our tests of three dioxides.", "Its band edges weren't searched for again with spin–orbit coupling, so its gap with that may be too wide."]}, "run_times": {"relaxation_and_ground_state": ["The learned potential PET-OMat, first guess at the structure, which DFT may not use (20 atoms): 7 s on 4 vCPUs (Intel Xeon).", "r²SCAN single point, 9 runs: from 12 s (20 atoms, 3×3×3 k-mesh, light settings) to 90 s (20 atoms, 108 k-points, spin-polarised) on 4 vCPUs (Intel Xeon), summing to 7.5 min.", "r²SCAN single point, 5 runs (spin-polarised): from 12 s (20 atoms, 3×3×3 k-mesh, light settings) to 48 s (40 atoms, 54 k-points) on 16 vCPUs, summing to 2.8 min.", "r²SCAN relaxation (20 atoms, 3×3×3 k-mesh, spin-polarised, 4 steps): 78 s on 4 vCPUs (Intel Xeon).", "r²SCAN single point with band energies, 3 runs (40 atoms, spin-polarised): from 43 s (3×3×3 k-mesh, bands at 8 k-points) to 73 s (54 k-points, bands at 27 k-points) on 16 vCPUs (Intel Xeon), summing to 3.0 min.", "r²SCAN+SOC single point with band energies (40 atoms, 3×3×3 k-mesh, bands at 8 k-points): 11 min on 16 vCPUs (Intel Xeon).", "Together these used 5.0 vCPU-hours."]}}